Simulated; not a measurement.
{"property": "binding of a point defect to a dislocation", "host": "SiC", "host_structure": "zinc-blende", "dislocation": "90° Shockley partial", "burgers_vector": "1/6⟨112⟩, 1.78 Å long", "line": "⟨110⟩", "glide_plane": "{111}", "core": "C core", "form": "glide set, with the double-period reconstruction", "defect": "Si in place of C", "series": ["Substitutes for C, and its vacancy, at the 90° Shockley partial (C core; double period) in 3C-SiC, by defect", "Si in place of C at the dislocations of 3C-SiC, by dislocation"], "definition": "The defect's energy in the perfect crystal less that at its best place found at the core, each over the same cell without it, so that a positive value means attraction. The defect is defined by the atoms added and removed, and may take any shape. The main value has the Fermi level at the middle of each method's own gap, and on each side the charge that HSE06 makes stable there, among those found. The cores' own bands keep their filling.", "cell": "A periodic cell of 576 atoms, 12.3 Å long along the line, has two straight dislocations of opposite sign, joined by a ribbon of intrinsic stacking fault. Each lies 15 Å from the nearest other, and the cell was strained to cancel its mean stress, except along the line. The two cores are chemically unlike. One dislocation takes the defect.", "method": "Plane-wave PAW DFT in our DFT code, at 0 K, with no vibrations or spin–orbit coupling. Every run has a cutoff of 330 eV (the middle of its fade, and below the program's default for many elements) and Gaussian smearing of 0.01 eV. r²SCAN relaxed the structures, at its own lattice. The values in HSE06 and a dielectric-dependent r²SCAN hybrid (15.3% exact exchange, which is 1/ε∞ in r²SCAN) are single points on those. Each supercell's energy follows our DFT code's search for lower electronic states, magnetic ones included. The reference is a perfect supercell of 576 atoms with the same length along the line. Forces are under 0.02 eV/Å, at the k-point (¼, ¼, ¼). Charged cells have Kumagai and Oba's correction, with r²SCAN's static permittivity (a mean of 9.8), and the two cells are aligned by the potential at the atoms farthest from the cores. A charge counts only where our own test finds its carriers bound to the defect, and not spread through the cell or along a core. A carrier that only a hybrid's own relaxation would trap is missed.", "search": "At the core the learned potential PET-MAD made 66 relaxations, from unlike sites and from random leaps. At each charge of the main search another learned potential relaxed 46 starts. DFT relaxed 25 structures: the lowest of those and some sites picked for their strain or bonding, and at other charges its own lowest and some with a bond opened. The perfect crystal was searched likewise, with 9 in DFT.", "known_errors": "This kind of calculation missed its small check against measurements. In Si, r²SCAN binds neutral O 44% and neutral B 90% more strongly than measured, and neutral Au 53% more weakly, though measurements average over sites. A weaker check of sites, mostly against images of nitride alloys, passed with 9 of 10: in eight cases in GaN, AlN and diamond (four from one experiment) r²SCAN puts the solute on the observed side of the core, as its size alone would, and in GaN it picks the dislocation that gathers more Al, but not the one that gathers more Mg. Binding energies in other hosts, and the charge levels, are unchecked. In 15 repeats, a cell with 1.8 times the atoms changed r²SCAN's binding by 0.025 eV (3%) on average, and by up to 0.08 eV (20%) for a charged dopant in GaAs. In 5, a longer line changed it by 0.016 eV (1%) on average. In 29 random cases, two searches from different seeds, one twice as wide and neither with exchanges of atoms, gave main values within 0.05 eV in 25. For a vacancy and an interstitial in SiC they differed by 0.6 and 0.7 eV (19 and 66%). In 6 cases the energy at some charge differed by over 0.1 eV, so the other charges and the levels are less sure. On 67 bindings in 14 semiconductors, r²SCAN in VASP differed by 0.024 eV (2%) on average, and at most by 0.18 eV (43%), for Cu in InP. That leaves out five in which VASP ended in another spin state, and those in which it gave no value. In 58 tests of r²SCAN, PBEsol and RPBE on small cells, these settings gave forces within 0.5% of those at 600 eV with the default cores.", "charge": {"at_the_core": 0, "in_the_perfect_crystal": 0}, "binding_energy_eV": {"r²SCAN": 3.1, "HSE06": 3.08, "dielectric-dependent r²SCAN hybrid": 3.15}, "agreement": "All find attraction. They span 0.07 eV, or 2% of their mean size.", "by_charge": {"+2": {"r²SCAN at the core": "2 C + 1 Si at 1.83–2.12 Å, 0.0 μB", "r²SCAN in the perfect crystal": "4 Si at 2.16–2.23 Å, 0.0 μB, and metastable, as freeing carriers to a band gains 0.18 eV"}, "+1": {"r²SCAN at the core": "1 C + 1 Si at 1.82–2.14 Å, 1.0 μB", "r²SCAN in the perfect crystal": "4 Si at 2.15–2.20 Å, 1.0 μB", "binding_eV": {"r²SCAN": 3.46, "HSE06": 3.54}}, "0": {"r²SCAN at the core": "1 C + 3 Si at 1.86–2.25 Å, 0.0 μB", "r²SCAN in the perfect crystal": "4 Si at 2.15 Å, 0.0 μB", "binding_eV": {"r²SCAN": 3.1, "HSE06": 3.08}}, "−2": {"r²SCAN at the core": "leaves electrons in a band", "r²SCAN in the perfect crystal": "leaves electrons in a band"}}, "charge_levels": {"about": "Transitions between the charges that count, in eV above the perfect crystal's valence edge, so with no shallow, hydrogen-like ones. HSE06 has only the charges that r²SCAN makes stable in or near its gap, at the core or in the crystal. The core's are given only within the window in which the clean core stays neutral, as judged by the clean array's bands and by opening a bond to trap two carriers.", "r²SCAN": {"crystal's_gap": 1.72, "in_the_perfect_crystal": {"+1/0": 0.12}, "window": [0.52, 1.72], "at_the_core": "none found", "binding_eV_with_the_Fermi_level_at_the_window's_ends": [3.1, 3.1]}, "HSE06": {"crystal's_gap": 2.23, "in_the_perfect_crystal": {"+1/0": 0.32}, "window": [0.55, 2.23], "at_the_core": {"+2/+1": 0.75, "+1/0": 0.78}, "binding_eV_with_the_Fermi_level_at_the_window's_ends": [3.51, 3.08]}}, "by_place": {"about": "r²SCAN's binding at each unlike place that it relaxed, with the charge 0 there and in the perfect crystal.", "columns": ["x from the core's middle (Å)", "y", "the clean site's volume (% over the crystal's)", "nearest atoms", "binding (eV)"], "rows": [[-0.6, 0.0, -4.4, "1 C + 3 Si at 1.86–2.25 Å", 3.1], [0.8, 0.0, -5.6, "1 C + 3 Si at 1.86–2.24 Å", 3.03], [2.0, 0.0, -2.1, "1 C + 3 Si at 1.88–2.25 Å", 2.61], [0.1, 2.5, 7.3, "4 Si at 2.17–2.20 Å", 1.42], [-7.1, 7.6, 0.3, "4 Si at 2.15 Å", 0.07, "between the dislocations"], [-1.7, -2.7, -8.1, "4 Si at 2.10–2.13 Å", -1.58]]}, "structures_in_r²SCAN": {"about": "Of the main states. Atoms are given in Å from the guest, with z along the line, and at the core y normal to {111}. The crystal's nearest neighbours are 1.89 Å apart. A Löwdin charge depends on its basis, and suits only a comparison of the two places.", "clean_core": {"period_ang": 6.16, "in_6.16_ang_of_line": {"rings_of_3_4_5_or_7_atoms": {"5": 4, "7": 8}, "atoms_without_their_four_usual_neighbours": {"C bonded to 1 C and 3 Si": 4}}, "shortest_and_longest_bonds_ang": {"Si–C": [1.82, 2.01], "C–C": [1.68, 1.69]}, "least_and_greatest_bond_angle_deg": [92, 136]}, "at_the_core": {"ang_from_the_core's_middle": 0.6, "side": "level with its middle", "clean_site's_Voronoi_volume_percent_over_the_crystal's": -4.4, "clean_site's_neighbours": {"C": 1, "Si": 3}, "electron's_potential_energy_at_the_clean_site_over_the_far_atoms'_eV": -0.9, "nearest_atoms": "1 C + 3 Si at 1.86–2.25 Å", "ang_off_its_site": 0.14, "host_atoms_that_moved_over_0.3_bonds": 0, "Lowdin_charge_e": 0.21, "moment_added_to_the_cell_muB": 0.0, "atoms": ["Si 0.00 0.00 0.00", "C -1.72 -0.07 0.69", "Si 1.39 0.81 1.40", "Si 0.16 0.78 -2.11", "Si 0.64 -2.07 -0.61", "Si -2.49 0.71 -0.80", "Si -1.90 -1.91 0.81", "C -1.62 0.05 -2.32", "C -1.11 -2.62 -0.72", "C 0.83 2.64 0.97", "C 3.03 0.05 0.80", "C 1.54 -2.58 0.94", "Si 0.78 -1.87 2.51", "Si -0.22 3.18 -0.63", "Si -2.36 0.69 2.28", "C 1.39 -0.05 3.09"]}, "in_the_perfect_crystal": {"nearest_atoms": "4 Si at 2.15 Å", "ang_off_its_site": 0.0, "host_atoms_that_moved_over_0.3_bonds": 0, "Lowdin_charge_e": -0.18, "moment_added_to_the_cell_muB": 0.0, "relaxation_volume_from_the_cell's_pressure_ang3": 15.8, "atoms": ["Si 0.00 0.00 0.00", "Si -1.02 0.72 1.75", "Si -1.02 0.72 -1.75", "Si 2.03 0.72 0.00", "Si 0.00 -2.15 0.00", "C 0.00 0.00 -3.15", "C 0.00 0.00 3.15", "C 2.74 0.00 1.58", "C 2.74 0.00 -1.58", "C 0.91 -2.58 1.58", "C 0.91 -2.58 -1.58", "C 1.83 2.58 0.00", "C -1.83 -2.58 0.00", "C -0.92 2.59 1.58", "C -2.74 0.00 1.58", "C -0.92 2.59 -1.58", "C -2.74 0.00 -1.58"]}}, "run_times": ["r²SCAN relaxation of the host alone in the dipole's cell, with a search for lower electronic states, in our DFT code (576 atoms): 19 s on one H100.", "a search of a defect's sites and shapes, with the learned potential PET-MAD, 2 runs (576 atoms): 280 to 303 s each on 16 vCPUs (AMD EPYC, Intel Xeon).", "r²SCAN relaxation of the defect in the dipole's cell, with a search for lower electronic states, in our DFT code, 25 runs (576 atoms): 17 to 84 s each on one H100.", "relaxations with a learned potential, and not DFT, 8 runs (576 atoms): 6 to 11 s each on one shared H100.", "HSE06 single point of the defect in the dipole's cell, with a search for lower electronic states, in our DFT code, 3 runs (576 atoms): 29 to 32 s each on one H100.", "HSE06 single point of the host alone in the dipole's cell, with a search for lower electronic states, in our DFT code (576 atoms): 29 s on one H100.", "r²SCAN relaxation of carriers that the clean core traps, in the dipole's cell, with a search for lower electronic states, in our DFT code, 2 runs (576 atoms): 24 to 63 s each on one H100.", "dielectric-dependent r²SCAN hybrid single point of the defect in the dipole's cell, with a search for lower electronic states, in our DFT code (576 atoms): 39 s on one H100.", "dielectric-dependent r²SCAN hybrid single point of the host alone in the dipole's cell, with a search for lower electronic states, in our DFT code (576 atoms): 43 s on one H100.", "r²SCAN relaxation of the host alone in the perfect supercell, with a search for lower electronic states, in our DFT code (576 atoms): 245 s on 16 vCPUs (AMD EPYC).", "r²SCAN relaxation of the defect in the perfect supercell, with a search for lower electronic states, in our DFT code, 9 runs (576 atoms): 249 to 1,307 s each on 16 vCPUs (AMD EPYC).", "HSE06 single point of the defect in the perfect supercell, with a search for lower electronic states, in our DFT code, 2 runs (576 atoms): 39 to 80 s each on one H200.", "HSE06 single point of the host alone in the perfect supercell, with a search for lower electronic states, in our DFT code (576 atoms): 29 s on one H200.", "HSE06 single point of the defect in the perfect supercell, with a search for lower electronic states, in our DFT code (576 atoms): 31 s on one H100.", "dielectric-dependent r²SCAN hybrid single point of the defect in the perfect supercell, with a search for lower electronic states, in our DFT code (576 atoms): 42 s on one H100.", "dielectric-dependent r²SCAN hybrid single point of the host alone in the perfect supercell, with a search for lower electronic states, in our DFT code (576 atoms): 36 s on one H200."]}